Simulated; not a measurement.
{"material": "amorphous Ca₀.₇Zr₀.₃O₁.₃ on 4H-SiC", "family": "amorphous insulators on GaN and silicon carbide", "design": {"channel": "4H-SiC", "host": "Ca", "guest": "Zr", "share": 0.3, "nitrogen": 0}, "what": "one periodic stack of amorphous Ca₀.₇Zr₀.₃O₁.₃ and 4H-SiC(0001), with two interfaces", "formula": "Ca30Zr13C120H24O68Si120", "method": "Quenched from the melt with the learned potential PET-MAD, and partly relaxed in r²SCAN with the channel's inner planes held. The barriers use this stack's line-up, HSE06 edges for the channel, and dielectric-dependent PBE0 edges for the vibrating glass. The channel is two mirrored halves, whose backs are capped with hydrogen and face each other across a gap.", "check_against_measurements": {"summary": "Barriers for holes were compared with 18 photoemission values from three groups, mostly of simple oxides on GaN. A change of insulator within one group's values was 0.63 eV off, against 1.03 eV for predicting no change, but among the metal oxides alone it was hardly better than predicting no change. Barriers for electrons failed the same check (1.6 eV off, no better than no change), and oxynitrides, the interface's own dipole and the other properties are unchecked.", "properties": {"barrier for holes": {"bar": "missed, with an error in a change of 0.63 eV, where 0.5 was allowed and predicting no change gives 1.03", "least_change_taken_as_resolved": "0.65 eV"}}, "failed": {"barrier for electrons": "an error in a change of 1.63 eV, against a bar of 0.50 and 1.60 for predicting no change"}}, "known_limit": "Against 12 measured cases on GaN and SiC, ten of this method's conduction edges were within about 0.8 eV, as often high as low. MgO's was about 3 eV too low, and that of an oxide of Al and Ti 1.5 eV too high. So a change in the barrier for electrons between insulators was no better than predicting none.", "caveats": ["By our own rule, a cell is partly crystallised if its cations' strongest Bragg peak is over half a perfect crystal's. Glassy ones have 0.15 to 0.4 of it, and some lie between.", "The hybrid's gaps of these glasses can miss those of real films by about 2 eV either way. Silica's is 9.9 eV against a measured 8.9 (Afanas'ev and Stesmans, 2000), and MgO's barriers on GaN are 2.3 eV for holes and 0.1 for electrons, against a measured 1.2 and 2.8 (Supardan and colleagues, 2019)."], "quench_ps": 13.8, "partly_crystallised": false, "strongest_bragg_peak_of_the_cations": 0.263, "barriers_ev": {"electrons": 0.163, "holes": 2.281}, "r2scan_gap_at_one_k_point_ev": 1.842, "largest_force_left_ev_angstrom": 0.51, "structure_from_learned_potential": {"lattice_angstrom": [[9.228, 5.328, 0.0], [-9.228, 5.328, 0.0], [0.0, 0.0, 47.893]], "sites_fractional": [["Si", 0.0009, 0.503, 0.5714], ["Si", 0.1632, 0.8293, 0.5723], ["Si", 0.9994, 0.001, 0.5737], ["Si", 0.1703, 0.3376, 0.5735], ["Si", 0.3294, 0.6651, 0.5724], ["Si", 0.3293, 0.1653, 0.5737], ["Si", 0.498, 0.5042, 0.5728], ["Si", 0.6667, 0.8369, 0.5741], ["Si", 0.4975, 0.0009, 0.5729], ["Si", 0.6641, 0.335, 0.5732], ["Si", 0.8315, 0.6668, 0.5677], ["Si", 0.8356, 0.1702, 0.5738], ["C", 0.1655, 0.6673, 0.558], ["C", 0.3297, 0.9989, 0.5596], ["C", 0.1649, 0.1666, 0.5597], ["C", 0.3336, 0.502, 0.5586], ["C", 0.4994, 0.8339, 0.5598], ["C", 0.4974, 0.3344, 0.56], ["C", 0.6657, 0.6699, 0.5592], ["C", 0.8332, 0.002, 0.5601], ["C", 0.6671, 0.1688, 0.56], ["C", 0.8314, 0.4996, 0.5586], ["C", 0.9993, 0.8347, 0.5591], ["C", 0.0005, 0.3351, 0.5595], ["Si", 0.1671, 0.6669, 0.5194], ["Si", 0.3327, 0.9998, 0.5201], ["Si", 0.1663, 0.1668, 0.5203], ["Si", 0.3331, 0.5, 0.5198], ["Si", 0.5, 0.8335, 0.5203], ["Si", 0.4988, 0.333, 0.5203], ["Si", 0.6661, 0.6674, 0.5194], ["Si", 0.8332, 0.0008, 0.5204], ["Si", 0.6668, 0.1669, 0.5203], ["Si", 0.8328, 0.4994, 0.5192], ["Si", 0.0003, 0.8342, 0.5193], ["Si", 0.0002, 0.3332, 0.5201], ["C", 0.1667, 0.5, 0.5066], ["C", 0.3333, 0.8333, 0.5066], ["C", 0.1667, 1.0, 0.5066], ["C", 0.3333, 0.3333, 0.5066], ["C", 0.5, 0.6667, 0.5066], ["C", 0.5, 0.1667, 0.5066], ["C", 0.6667, 0.5, 0.5066], ["C", 0.8333, 0.8333, 0.5066], ["C", 0.6667, 1.0, 0.5066], ["C", 0.8333, 0.3333, 0.5066], ["C", 0.0, 0.6667, 0.5066], ["C", 0.0, 0.1667, 0.5066], ["Si", 0.1667, 0.5, 0.467], ["Si", 0.3333, 0.8333, 0.467], ["Si", 0.1667, 1.0, 0.467], ["Si", 0.3333, 0.3333, 0.467], ["Si", 0.5, 0.6667, 0.467], ["Si", 0.5, 0.1667, 0.467], ["Si", 0.6667, 0.5, 0.467], ["Si", 0.8333, 0.8333, 0.467], ["Si", 0.6667, 1.0, 0.467], ["Si", 0.8333, 0.3333, 0.467], ["Si", 0.0, 0.6667, 0.467], ["Si", 0.0, 0.1667, 0.467], ["C", 0.1667, 0.6667, 0.4539], ["C", 0.3333, 0.0, 0.4539], ["C", 0.1667, 0.1667, 0.4539], ["C", 0.3333, 0.5, 0.4539], ["C", 0.5, 0.8333, 0.4539], ["C", 0.5, 0.3333, 0.4539], ["C", 0.6667, 0.6667, 0.4539], ["C", 0.8333, 0.0, 0.4539], ["C", 0.6667, 0.1667, 0.4539], ["C", 0.8333, 0.5, 0.4539], ["C", 0.0, 0.8333, 0.4539], ["C", 0.0, 0.3333, 0.4539], ["Si", 0.1667, 0.6667, 0.4145], ["Si", 0.3333, 0.0, 0.4145], ["Si", 0.1667, 0.1667, 0.4145], ["Si", 0.3333, 0.5, 0.4145], ["Si", 0.5, 0.8333, 0.4145], ["Si", 0.5, 0.3333, 0.4145], ["Si", 0.6667, 0.6667, 0.4145], ["Si", 0.8333, 0.0, 0.4145], ["Si", 0.6667, 0.1667, 0.4145], ["Si", 0.8333, 0.5, 0.4145], ["Si", 0.0, 0.8333, 0.4145], ["Si", 0.0, 0.3333, 0.4145], ["C", 1.0, 0.5, 0.4014], ["C", 0.1667, 0.8333, 0.4014], ["C", 0.0, 0.0, 0.4014], ["C", 0.1667, 0.3333, 0.4014], ["C", 0.3333, 0.6667, 0.4014], ["C", 0.3333, 0.1667, 0.4014], ["C", 0.5, 0.5, 0.4014], ["C", 0.6667, 0.8333, 0.4014], ["C", 0.5, 1.0, 0.4014], ["C", 0.6667, 0.3333, 0.4014], ["C", 0.8333, 0.6667, 0.4014], ["C", 0.8333, 0.1667, 0.4014], ["Si", 1.0, 0.5, 0.3619], ["Si", 0.1667, 0.8333, 0.3619], ["Si", 0.0, 0.0, 0.3619], ["Si", 0.1667, 0.3333, 0.3619], ["Si", 0.3333, 0.6667, 0.3619], ["Si", 0.3333, 0.1667, 0.3619], ["Si", 0.5, 0.5, 0.3619], ["Si", 0.6667, 0.8333, 0.3619], ["Si", 0.5, 1.0, 0.3619], ["Si", 0.6667, 0.3333, 0.3619], ["Si", 0.8333, 0.6667, 0.3619], ["Si", 0.8333, 0.1667, 0.3619], ["C", 0.1667, 0.6667, 0.3487], ["C", 0.3333, 0.0, 0.3487], ["C", 0.1667, 0.1667, 0.3487], ["C", 0.3333, 0.5, 0.3487], ["C", 0.5, 0.8333, 0.3487], ["C", 0.5, 0.3333, 0.3487], ["C", 0.6667, 0.6667, 0.3487], ["C", 0.8333, 0.0, 0.3487], ["C", 0.6667, 0.1667, 0.3487], ["C", 0.8333, 0.5, 0.3487], ["C", 0.0, 0.8333, 0.3487], ["C", 0.0, 0.3333, 0.3487], ["H", 0.1667, 0.6667, 0.3264], ["H", 0.3333, 0.0, 0.3264], ["H", 0.1667, 0.1667, 0.3264], ["H", 0.3333, 0.5, 0.3264], ["H", 0.5, 0.8333, 0.3264], ["H", 0.5, 0.3333, 0.3264], ["H", 0.6667, 0.6667, 0.3264], ["H", 0.8333, 0.0, 0.3264], ["H", 0.6667, 0.1667, 0.3264], ["H", 0.8333, 0.5, 0.3264], ["H", 0.0, 0.8333, 0.3264], ["H", 0.0, 0.3333, 0.3264], ["Si", 0.9978, 0.5044, 0.9984], ["Si", 0.1706, 0.836, 0.9978], ["Si", 0.0041, 0.0062, 0.9985], ["Si", 0.167, 0.334, 0.0004], ["Si", 0.3375, 0.6682, 0.9997], ["Si", 0.3312, 0.1697, 0.9996], ["Si", 0.5005, 0.4998, 0.0085], ["Si", 0.6689, 0.8391, 0.9986], ["Si", 0.503, 0.0028, 0.998], ["Si", 0.6692, 0.3362, 0.9994], ["Si", 0.8332, 0.6665, 0.9984], ["Si", 0.8388, 0.1755, 0.9987], ["C", 0.1687, 0.6685, 0.012], ["C", 0.3355, 0.0035, 0.012], ["C", 0.167, 0.1687, 0.0139], ["C", 0.3338, 0.5006, 0.0141], ["C", 0.5023, 0.8365, 0.0128], ["C", 0.5012, 0.333, 0.0137], ["C", 0.6681, 0.6698, 0.0126], ["C", 0.8358, 0.004, 0.0121], ["C", 0.6682, 0.1696, 0.0124], ["C", 0.8326, 0.5027, 0.0131], ["C", 0.0004, 0.8347, 0.0114], ["C", 0.0034, 0.3402, 0.013], ["Si", 0.1668, 0.6672, 0.0518], ["Si", 0.3334, 0.0, 0.0517], ["Si", 0.1659, 0.1661, 0.0526], ["Si", 0.3324, 0.5001, 0.0537], ["Si", 0.5006, 0.8349, 0.0521], ["Si", 0.5002, 0.332, 0.0534], ["Si", 0.668, 0.6683, 0.0531], ["Si", 0.8338, 0.0011, 0.0518], ["Si", 0.6671, 0.1669, 0.0519], ["Si", 0.8338, 0.5005, 0.0523], ["Si", 0.0004, 0.8335, 0.0515], ["Si", 0.0001, 0.3344, 0.0522], ["C", 0.1667, 0.5, 0.0656], ["C", 0.3333, 0.8333, 0.0656], ["C", 0.1667, 1.0, 0.0656], ["C", 0.3333, 0.3333, 0.0656], ["C", 0.5, 0.6667, 0.0656], ["C", 0.5, 0.1667, 0.0656], ["C", 0.6667, 0.5, 0.0656], ["C", 0.8333, 0.8333, 0.0656], ["C", 0.6667, 1.0, 0.0656], ["C", 0.8333, 0.3333, 0.0656], ["C", 0.0, 0.6667, 0.0656], ["C", 0.0, 0.1667, 0.0656], ["Si", 0.1667, 0.5, 0.1051], ["Si", 0.3333, 0.8333, 0.1051], ["Si", 0.1667, 1.0, 0.1051], ["Si", 0.3333, 0.3333, 0.1051], ["Si", 0.5, 0.6667, 0.1051], ["Si", 0.5, 0.1667, 0.1051], ["Si", 0.6667, 0.5, 0.1051], ["Si", 0.8333, 0.8333, 0.1051], ["Si", 0.6667, 1.0, 0.1051], ["Si", 0.8333, 0.3333, 0.1051], ["Si", 0.0, 0.6667, 0.1051], ["Si", 0.0, 0.1667, 0.1051], ["C", 0.1667, 0.6667, 0.1183], ["C", 0.3333, 0.0, 0.1183], ["C", 0.1667, 0.1667, 0.1183], ["C", 0.3333, 0.5, 0.1183], ["C", 0.5, 0.8333, 0.1183], ["C", 0.5, 0.3333, 0.1183], ["C", 0.6667, 0.6667, 0.1183], ["C", 0.8333, 0.0, 0.1183], ["C", 0.6667, 0.1667, 0.1183], ["C", 0.8333, 0.5, 0.1183], ["C", 0.0, 0.8333, 0.1183], ["C", 0.0, 0.3333, 0.1183], ["Si", 0.1667, 0.6667, 0.1577], ["Si", 0.3333, 0.0, 0.1577], ["Si", 0.1667, 0.1667, 0.1577], ["Si", 0.3333, 0.5, 0.1577], ["Si", 0.5, 0.8333, 0.1577], ["Si", 0.5, 0.3333, 0.1577], ["Si", 0.6667, 0.6667, 0.1577], ["Si", 0.8333, 0.0, 0.1577], ["Si", 0.6667, 0.1667, 0.1577], ["Si", 0.8333, 0.5, 0.1577], ["Si", 0.0, 0.8333, 0.1577], ["Si", 0.0, 0.3333, 0.1577], ["C", 1.0, 0.5, 0.1707], ["C", 0.1667, 0.8333, 0.1707], ["C", 0.0, 0.0, 0.1707], ["C", 0.1667, 0.3333, 0.1707], ["C", 0.3333, 0.6667, 0.1707], ["C", 0.3333, 0.1667, 0.1707], ["C", 0.5, 0.5, 0.1707], ["C", 0.6667, 0.8333, 0.1707], ["C", 0.5, 1.0, 0.1707], ["C", 0.6667, 0.3333, 0.1707], ["C", 0.8333, 0.6667, 0.1707], ["C", 0.8333, 0.1667, 0.1707], ["Si", 1.0, 0.5, 0.2103], ["Si", 0.1667, 0.8333, 0.2103], ["Si", 0.0, 0.0, 0.2103], ["Si", 0.1667, 0.3333, 0.2103], ["Si", 0.3333, 0.6667, 0.2103], ["Si", 0.3333, 0.1667, 0.2103], ["Si", 0.5, 0.5, 0.2103], ["Si", 0.6667, 0.8333, 0.2103], ["Si", 0.5, 1.0, 0.2103], ["Si", 0.6667, 0.3333, 0.2103], ["Si", 0.8333, 0.6667, 0.2103], ["Si", 0.8333, 0.1667, 0.2103], ["C", 0.1667, 0.6667, 0.2235], ["C", 0.3333, 0.0, 0.2235], ["C", 0.1667, 0.1667, 0.2235], ["C", 0.3333, 0.5, 0.2235], ["C", 0.5, 0.8333, 0.2235], ["C", 0.5, 0.3333, 0.2235], ["C", 0.6667, 0.6667, 0.2235], ["C", 0.8333, 0.0, 0.2235], ["C", 0.6667, 0.1667, 0.2235], ["C", 0.8333, 0.5, 0.2235], ["C", 0.0, 0.8333, 0.2235], ["C", 0.0, 0.3333, 0.2235], ["H", 0.1667, 0.6667, 0.2458], ["H", 0.3333, 0.0, 0.2458], ["H", 0.1667, 0.1667, 0.2458], ["H", 0.3333, 0.5, 0.2458], ["H", 0.5, 0.8333, 0.2458], ["H", 0.5, 0.3333, 0.2458], ["H", 0.6667, 0.6667, 0.2458], ["H", 0.8333, 0.0, 0.2458], ["H", 0.6667, 0.1667, 0.2458], ["H", 0.8333, 0.5, 0.2458], ["H", 0.0, 0.8333, 0.2458], ["H", 0.0, 0.3333, 0.2458], ["Zr", 0.6105, 0.0495, 0.7589], ["Ca", 0.7195, 0.6162, 0.8756], ["O", 0.9862, 0.5917, 0.7784], ["O", 0.0412, 0.4811, 0.6601], ["Zr", 0.3359, 0.5683, 0.8888], ["Ca", 0.9489, 0.3769, 0.7612], ["O", 0.346, 0.7717, 0.6531], ["O", 0.1775, 0.836, 0.964], ["Ca", 0.8389, 0.3532, 0.6347], ["Zr", 0.2837, 0.0548, 0.7535], ["O", 0.8011, 0.8725, 0.8612], ["O", 0.5154, 0.1513, 0.7334], ["Ca", 0.1339, 0.9812, 0.6941], ["O", 0.312, 0.6556, 0.6059], ["Ca", 0.3868, 0.2894, 0.8771], ["O", 0.7726, 0.7002, 0.8041], ["O", 0.3053, 0.3965, 0.9136], ["Ca", 0.9281, 0.0575, 0.7616], ["Ca", 0.0448, 0.3858, 0.936], ["O", 0.8217, 0.8782, 0.7272], ["O", 0.6918, 0.1934, 0.6679], ["O", 0.1259, 0.5222, 0.731], ["O", 0.1016, 0.9943, 0.7773], ["Ca", 0.9021, 0.7894, 0.6347], ["O", 0.4014, 0.6126, 0.7721], ["O", 0.5297, 0.8743, 0.7329], ["Ca", 0.818, 0.511, 0.812], ["O", 0.5293, 0.2202, 0.855], ["O", 0.963, 0.0503, 0.6754], ["O", 0.6689, 0.83, 0.9648], ["O", 0.21, 0.2374, 0.8422], ["Ca", 0.4942, 0.6783, 0.6372], ["O", 0.2331, 0.5815, 0.8548], ["Ca", 0.4859, 0.1701, 0.9356], ["O", 0.3744, 0.2266, 0.7855], ["O", 0.0724, 0.7669, 0.662], ["Ca", 0.603, 0.3694, 0.7565], ["O", 0.9473, 0.0591, 0.8128], ["O", 0.494, 0.0043, 0.6066], ["O", 0.3293, 0.1613, 0.6077], ["Ca", 0.0132, 0.8465, 0.9378], ["O", 0.375, 0.0529, 0.6793], ["Ca", 0.6098, 0.922, 0.8726], ["O", 0.4782, 0.5331, 0.8633], ["Ca", 0.4025, 0.8532, 0.6946], ["O", 0.5074, 0.001, 0.964], ["Zr", 0.7077, 0.2673, 0.8779], ["Zr", 0.7932, 0.0022, 0.6999], ["Ca", 0.0334, 0.5804, 0.8791], ["O", 0.6262, 0.895, 0.6762], ["O", 0.8509, 0.1937, 0.9655], ["O", 0.7845, 0.1568, 0.8586], ["Zr", 0.1792, 0.1947, 0.9354], ["O", 0.4087, 0.9691, 0.7772], ["O", 0.5011, 0.7463, 0.9081], ["Ca", 0.2653, 0.4176, 0.7377], ["O", 0.6005, 0.089, 0.9047], ["O", 0.001, 0.1542, 0.9137], ["Ca", 0.3174, 0.9808, 0.6341], ["O", 0.5059, 0.5236, 0.6063], ["O", 0.1104, 0.2922, 0.7757], ["O", 0.8184, 0.4822, 0.8561], ["O", 0.9988, 0.5142, 0.6051], ["O", 0.5594, 0.8239, 0.8295], ["Ca", 0.5152, 0.6157, 0.9451], ["Ca", 0.0341, 0.1788, 0.6337], ["O", 0.8199, 0.6583, 0.9641], ["Zr", 0.5637, 0.2252, 0.6925], ["O", 0.8423, 0.1744, 0.6085], ["O", 0.9758, 0.5065, 0.9647], ["O", 0.8746, 0.3873, 0.9085], ["Zr", 0.5818, 0.726, 0.7508], ["O", 0.1467, 0.8123, 0.6064], ["Ca", 0.0001, 0.5668, 0.6983], ["O", 0.1908, 0.6013, 0.9115], ["Ca", 0.9263, 0.7531, 0.7626], ["O", 0.6704, 0.3487, 0.607], ["Ca", 0.7266, 0.0263, 0.9365], ["O", 0.8076, 0.1444, 0.7335], ["O", 0.9019, 0.6649, 0.9081], ["Ca", 0.977, 0.1233, 0.8654], ["O", 0.6227, 0.4012, 0.9095], ["Zr", 0.7588, 0.8667, 0.8201], ["O", 0.1792, 0.3425, 0.6067], ["O", 0.1707, 0.8582, 0.7323], ["Ca", 0.6525, 0.0089, 0.6351], ["Ca", 0.3943, 0.5913, 0.8236], ["O", 0.684, 0.6038, 0.7459], ["O", 0.9963, 0.9903, 0.6077], ["Ca", 0.4941, 0.3515, 0.6306], ["Zr", 0.8041, 0.4905, 0.9345], ["O", 0.6672, 0.8373, 0.6082], ["O", 0.6961, 0.2564, 0.7824], ["O", 0.7346, 0.436, 0.7103], ["O", 0.0229, 0.0225, 0.9646], ["Zr", 0.1653, 0.1837, 0.8032], ["O", 0.2408, 0.1699, 0.7271], ["O", 0.4805, 0.5964, 0.7144], ["O", 0.3342, 0.1904, 0.9662], ["O", 0.1786, 0.3385, 0.9669], ["Ca", 0.4947, 0.1369, 0.8134], ["Ca", 0.3352, 0.8017, 0.9369], ["Zr", 0.637, 0.5603, 0.6986], ["O", 0.2591, 0.0982, 0.9123], ["O", 0.6605, 0.3439, 0.9655], ["O", 0.7105, 0.665, 0.6641], ["Zr", 0.1528, 0.6516, 0.6353], ["Ca", 0.2298, 0.7106, 0.7618], ["O", 0.3508, 0.654, 0.9665], ["O", 0.5059, 0.3689, 0.6783], ["O", 0.6938, 0.922, 0.777]]}, "structure_after_r2scan": {"lattice_angstrom": [[9.228, 5.328, 0.0], [-9.228, 5.328, 0.0], [0.0, 0.0, 47.893]], "sites_fractional": [["Si", 0.0018, 0.5028, 0.5712], ["Si", 0.1638, 0.8279, 0.5718], ["Si", 0.9985, 0.0006, 0.5733], ["Si", 0.169, 0.3368, 0.5737], ["Si", 0.329, 0.6661, 0.5728], ["Si", 0.3285, 0.1657, 0.5733], ["Si", 0.4971, 0.5029, 0.5731], ["Si", 0.6668, 0.8368, 0.5743], ["Si", 0.4966, 0.0001, 0.5731], ["Si", 0.6627, 0.3347, 0.5727], ["Si", 0.8317, 0.6662, 0.5639], ["Si", 0.8355, 0.1694, 0.5734], ["C", 0.1658, 0.6665, 0.5578], ["C", 0.3297, 0.999, 0.5596], ["C", 0.1641, 0.1665, 0.5596], ["C", 0.3332, 0.5022, 0.5591], ["C", 0.4993, 0.8337, 0.5601], ["C", 0.4967, 0.3344, 0.5598], ["C", 0.6656, 0.6692, 0.5596], ["C", 0.8326, 0.0011, 0.56], ["C", 0.6665, 0.1683, 0.5602], ["C", 0.8315, 0.4989, 0.5584], ["C", 0.9992, 0.8341, 0.559], ["C", 0.0002, 0.3348, 0.5595], ["Si", 0.1674, 0.6666, 0.5193], ["Si", 0.333, 0.9997, 0.5201], ["Si", 0.1661, 0.167, 0.5203], ["Si", 0.3328, 0.4997, 0.5201], ["Si", 0.5001, 0.8336, 0.5204], ["Si", 0.4983, 0.3328, 0.5202], ["Si", 0.6656, 0.6672, 0.5191], ["Si", 0.833, 0.0008, 0.5204], ["Si", 0.6664, 0.1665, 0.5204], ["Si", 0.8329, 0.4989, 0.5187], ["Si", 0.0007, 0.8344, 0.5188], ["Si", 0.0005, 0.3333, 0.5201], ["C", 0.1667, 0.5, 0.5066], ["C", 0.3333, 0.8333, 0.5066], ["C", 0.1667, 1.0, 0.5066], ["C", 0.3333, 0.3333, 0.5066], ["C", 0.5, 0.6667, 0.5066], ["C", 0.5, 0.1667, 0.5066], ["C", 0.6667, 0.5, 0.5066], ["C", 0.8333, 0.8333, 0.5066], ["C", 0.6667, 1.0, 0.5066], ["C", 0.8333, 0.3333, 0.5066], ["C", 0.0, 0.6667, 0.5066], ["C", 0.0, 0.1667, 0.5066], ["Si", 0.1667, 0.5, 0.467], ["Si", 0.3333, 0.8333, 0.467], ["Si", 0.1667, 1.0, 0.467], ["Si", 0.3333, 0.3333, 0.467], ["Si", 0.5, 0.6667, 0.467], ["Si", 0.5, 0.1667, 0.467], ["Si", 0.6667, 0.5, 0.467], ["Si", 0.8333, 0.8333, 0.467], ["Si", 0.6667, 1.0, 0.467], ["Si", 0.8333, 0.3333, 0.467], ["Si", 0.0, 0.6667, 0.467], ["Si", 0.0, 0.1667, 0.467], ["C", 0.1667, 0.6667, 0.4539], ["C", 0.3333, 0.0, 0.4539], ["C", 0.1667, 0.1667, 0.4539], ["C", 0.3333, 0.5, 0.4539], ["C", 0.5, 0.8333, 0.4539], ["C", 0.5, 0.3333, 0.4539], ["C", 0.6667, 0.6667, 0.4539], ["C", 0.8333, 0.0, 0.4539], ["C", 0.6667, 0.1667, 0.4539], ["C", 0.8333, 0.5, 0.4539], ["C", 0.0, 0.8333, 0.4539], ["C", 0.0, 0.3333, 0.4539], ["Si", 0.1667, 0.6667, 0.4145], ["Si", 0.3333, 0.0, 0.4145], ["Si", 0.1667, 0.1667, 0.4145], ["Si", 0.3333, 0.5, 0.4145], ["Si", 0.5, 0.8333, 0.4145], ["Si", 0.5, 0.3333, 0.4145], ["Si", 0.6667, 0.6667, 0.4145], ["Si", 0.8333, 0.0, 0.4145], ["Si", 0.6667, 0.1667, 0.4145], ["Si", 0.8333, 0.5, 0.4145], ["Si", 0.0, 0.8333, 0.4145], ["Si", 0.0, 0.3333, 0.4145], ["C", 1.0, 0.5, 0.4014], ["C", 0.1667, 0.8333, 0.4014], ["C", 0.0, 0.0, 0.4014], ["C", 0.1667, 0.3333, 0.4014], ["C", 0.3333, 0.6667, 0.4014], ["C", 0.3333, 0.1667, 0.4014], ["C", 0.5, 0.5, 0.4014], ["C", 0.6667, 0.8333, 0.4014], ["C", 0.5, 1.0, 0.4014], ["C", 0.6667, 0.3333, 0.4014], ["C", 0.8333, 0.6667, 0.4014], ["C", 0.8333, 0.1667, 0.4014], ["Si", 1.0, 0.5, 0.3619], ["Si", 0.1667, 0.8333, 0.3619], ["Si", 0.0, 0.0, 0.3619], ["Si", 0.1667, 0.3333, 0.3619], ["Si", 0.3333, 0.6667, 0.3619], ["Si", 0.3333, 0.1667, 0.3619], ["Si", 0.5, 0.5, 0.3619], ["Si", 0.6667, 0.8333, 0.3619], ["Si", 0.5, 1.0, 0.3619], ["Si", 0.6667, 0.3333, 0.3619], ["Si", 0.8333, 0.6667, 0.3619], ["Si", 0.8333, 0.1667, 0.3619], ["C", 0.1667, 0.6667, 0.3487], ["C", 0.3333, 0.0, 0.3487], ["C", 0.1667, 0.1667, 0.3487], ["C", 0.3333, 0.5, 0.3487], ["C", 0.5, 0.8333, 0.3487], ["C", 0.5, 0.3333, 0.3487], ["C", 0.6667, 0.6667, 0.3487], ["C", 0.8333, 0.0, 0.3487], ["C", 0.6667, 0.1667, 0.3487], ["C", 0.8333, 0.5, 0.3487], ["C", 0.0, 0.8333, 0.3487], ["C", 0.0, 0.3333, 0.3487], ["H", 0.1667, 0.6667, 0.3264], ["H", 0.3333, 0.0, 0.3264], ["H", 0.1667, 0.1667, 0.3264], ["H", 0.3333, 0.5, 0.3264], ["H", 0.5, 0.8333, 0.3264], ["H", 0.5, 0.3333, 0.3264], ["H", 0.6667, 0.6667, 0.3264], ["H", 0.8333, 0.0, 0.3264], ["H", 0.6667, 0.1667, 0.3264], ["H", 0.8333, 0.5, 0.3264], ["H", 0.0, 0.8333, 0.3264], ["H", 0.0, 0.3333, 0.3264], ["Si", 0.998, 0.5027, 0.9985], ["Si", 0.1699, 0.8344, 0.9979], ["Si", 0.005, 0.0057, 0.9986], ["Si", 0.1686, 0.3324, 0.0003], ["Si", 0.3378, 0.6674, 0.0002], ["Si", 0.3317, 0.1678, 0.9998], ["Si", 0.5003, 0.4984, 0.0096], ["Si", 0.6695, 0.8382, 0.9991], ["Si", 0.5029, 0.0011, 0.9983], ["Si", 0.6692, 0.3348, 0.9994], ["Si", 0.832, 0.6636, 0.9986], ["Si", 0.8388, 0.1736, 0.9988], ["C", 0.1685, 0.6672, 0.0119], ["C", 0.3354, 0.0018, 0.012], ["C", 0.168, 0.1677, 0.0139], ["C", 0.3338, 0.4996, 0.0143], ["C", 0.5026, 0.8355, 0.013], ["C", 0.5014, 0.3319, 0.0136], ["C", 0.668, 0.6684, 0.0127], ["C", 0.8366, 0.0034, 0.0121], ["C", 0.6683, 0.1684, 0.0123], ["C", 0.8328, 0.501, 0.0131], ["C", 0.9998, 0.8332, 0.0112], ["C", 0.0041, 0.3387, 0.0126], ["Si", 0.1668, 0.667, 0.0517], ["Si", 0.3332, 0.9996, 0.0517], ["Si", 0.1659, 0.1658, 0.0526], ["Si", 0.3322, 0.4997, 0.0538], ["Si", 0.5005, 0.8349, 0.0522], ["Si", 0.5001, 0.3318, 0.0536], ["Si", 0.6677, 0.6678, 0.0533], ["Si", 0.8339, 0.0011, 0.0518], ["Si", 0.6671, 0.1667, 0.0518], ["Si", 0.834, 0.5001, 0.0522], ["Si", 0.0003, 0.8331, 0.0514], ["Si", 0.0003, 0.334, 0.052], ["C", 0.1667, 0.5, 0.0656], ["C", 0.3333, 0.8333, 0.0656], ["C", 0.1667, 1.0, 0.0656], ["C", 0.3333, 0.3333, 0.0656], ["C", 0.5, 0.6667, 0.0656], ["C", 0.5, 0.1667, 0.0656], ["C", 0.6667, 0.5, 0.0656], ["C", 0.8333, 0.8333, 0.0656], ["C", 0.6667, 1.0, 0.0656], ["C", 0.8333, 0.3333, 0.0656], ["C", 0.0, 0.6667, 0.0656], ["C", 0.0, 0.1667, 0.0656], ["Si", 0.1667, 0.5, 0.1051], ["Si", 0.3333, 0.8333, 0.1051], ["Si", 0.1667, 1.0, 0.1051], ["Si", 0.3333, 0.3333, 0.1051], ["Si", 0.5, 0.6667, 0.1051], ["Si", 0.5, 0.1667, 0.1051], ["Si", 0.6667, 0.5, 0.1051], ["Si", 0.8333, 0.8333, 0.1051], ["Si", 0.6667, 1.0, 0.1051], ["Si", 0.8333, 0.3333, 0.1051], ["Si", 0.0, 0.6667, 0.1051], ["Si", 0.0, 0.1667, 0.1051], ["C", 0.1667, 0.6667, 0.1183], ["C", 0.3333, 0.0, 0.1183], ["C", 0.1667, 0.1667, 0.1183], ["C", 0.3333, 0.5, 0.1183], ["C", 0.5, 0.8333, 0.1183], ["C", 0.5, 0.3333, 0.1183], ["C", 0.6667, 0.6667, 0.1183], ["C", 0.8333, 0.0, 0.1183], ["C", 0.6667, 0.1667, 0.1183], ["C", 0.8333, 0.5, 0.1183], ["C", 0.0, 0.8333, 0.1183], ["C", 0.0, 0.3333, 0.1183], ["Si", 0.1667, 0.6667, 0.1577], ["Si", 0.3333, 0.0, 0.1577], ["Si", 0.1667, 0.1667, 0.1577], ["Si", 0.3333, 0.5, 0.1577], ["Si", 0.5, 0.8333, 0.1577], ["Si", 0.5, 0.3333, 0.1577], ["Si", 0.6667, 0.6667, 0.1577], ["Si", 0.8333, 0.0, 0.1577], ["Si", 0.6667, 0.1667, 0.1577], ["Si", 0.8333, 0.5, 0.1577], ["Si", 0.0, 0.8333, 0.1577], ["Si", 0.0, 0.3333, 0.1577], ["C", 1.0, 0.5, 0.1707], ["C", 0.1667, 0.8333, 0.1707], ["C", 0.0, 0.0, 0.1707], ["C", 0.1667, 0.3333, 0.1707], ["C", 0.3333, 0.6667, 0.1707], ["C", 0.3333, 0.1667, 0.1707], ["C", 0.5, 0.5, 0.1707], ["C", 0.6667, 0.8333, 0.1707], ["C", 0.5, 1.0, 0.1707], ["C", 0.6667, 0.3333, 0.1707], ["C", 0.8333, 0.6667, 0.1707], ["C", 0.8333, 0.1667, 0.1707], ["Si", 1.0, 0.5, 0.2103], ["Si", 0.1667, 0.8333, 0.2103], ["Si", 0.0, 0.0, 0.2103], ["Si", 0.1667, 0.3333, 0.2103], ["Si", 0.3333, 0.6667, 0.2103], ["Si", 0.3333, 0.1667, 0.2103], ["Si", 0.5, 0.5, 0.2103], ["Si", 0.6667, 0.8333, 0.2103], ["Si", 0.5, 1.0, 0.2103], ["Si", 0.6667, 0.3333, 0.2103], ["Si", 0.8333, 0.6667, 0.2103], ["Si", 0.8333, 0.1667, 0.2103], ["C", 0.1667, 0.6667, 0.2235], ["C", 0.3333, 0.0, 0.2235], ["C", 0.1667, 0.1667, 0.2235], ["C", 0.3333, 0.5, 0.2235], ["C", 0.5, 0.8333, 0.2235], ["C", 0.5, 0.3333, 0.2235], ["C", 0.6667, 0.6667, 0.2235], ["C", 0.8333, 0.0, 0.2235], ["C", 0.6667, 0.1667, 0.2235], ["C", 0.8333, 0.5, 0.2235], ["C", 0.0, 0.8333, 0.2235], ["C", 0.0, 0.3333, 0.2235], ["H", 0.1667, 0.6667, 0.2458], ["H", 0.3333, 0.0, 0.2458], ["H", 0.1667, 0.1667, 0.2458], ["H", 0.3333, 0.5, 0.2458], ["H", 0.5, 0.8333, 0.2458], ["H", 0.5, 0.3333, 0.2458], ["H", 0.6667, 0.6667, 0.2458], ["H", 0.8333, 0.0, 0.2458], ["H", 0.6667, 0.1667, 0.2458], ["H", 0.8333, 0.5, 0.2458], ["H", 0.0, 0.8333, 0.2458], ["H", 0.0, 0.3333, 0.2458], ["Zr", 0.6097, 0.9984, 0.7557], ["Ca", 0.7319, 0.619, 0.874], ["O", 0.9349, 0.5218, 0.7825], ["O", 0.0224, 0.4774, 0.6606], ["Zr", 0.3444, 0.5642, 0.8901], ["Ca", 0.949, 0.329, 0.7696], ["O", 0.3199, 0.7183, 0.6593], ["O", 0.1742, 0.833, 0.964], ["Ca", 0.8354, 0.351, 0.6329], ["Zr", 0.2837, 0.0077, 0.7536], ["O", 0.7986, 0.8675, 0.8627], ["O", 0.5176, 0.1084, 0.7312], ["Ca", 0.1362, 0.9477, 0.693], ["O", 0.3129, 0.6632, 0.6065], ["Ca", 0.402, 0.2849, 0.8752], ["O", 0.7539, 0.6695, 0.8142], ["O", 0.3198, 0.395, 0.9141], ["Ca", 0.94, 0.0103, 0.7578], ["Ca", 0.0446, 0.377, 0.9371], ["O", 0.7934, 0.7904, 0.7256], ["O", 0.6889, 0.193, 0.6647], ["O", 0.1097, 0.4639, 0.7362], ["O", 0.1011, 0.936, 0.7779], ["Ca", 0.8996, 0.8058, 0.6385], ["O", 0.3868, 0.5786, 0.7759], ["O", 0.5124, 0.8126, 0.7325], ["Ca", 0.7597, 0.4473, 0.8173], ["O", 0.5644, 0.2365, 0.8477], ["O", 0.9503, 0.9977, 0.6727], ["O", 0.6713, 0.8286, 0.9654], ["O", 0.2127, 0.2011, 0.8419], ["Ca", 0.4843, 0.6739, 0.6372], ["O", 0.2401, 0.5767, 0.8562], ["Ca", 0.4888, 0.1668, 0.9356], ["O", 0.3756, 0.1697, 0.7857], ["O", 0.0835, 0.783, 0.6585], ["Ca", 0.6202, 0.323, 0.7572], ["O", 0.951, 0.0199, 0.8115], ["O", 0.4904, 0.001, 0.6069], ["O", 0.3278, 0.1649, 0.6074], ["Ca", 0.0014, 0.8386, 0.9394], ["O", 0.3755, 0.047, 0.6775], ["Ca", 0.6196, 0.9218, 0.8744], ["O", 0.4847, 0.5305, 0.8632], ["Ca", 0.3969, 0.848, 0.6957], ["O", 0.5073, 0.9969, 0.9641], ["Zr", 0.7189, 0.2677, 0.8784], ["Zr", 0.7753, 0.924, 0.6973], ["Ca", 0.044, 0.5799, 0.88], ["O", 0.6123, 0.8834, 0.6741], ["O", 0.8502, 0.1893, 0.9655], ["O", 0.7987, 0.1556, 0.86], ["Zr", 0.1898, 0.1927, 0.9353], ["O", 0.4082, 0.9194, 0.7756], ["O", 0.507, 0.7444, 0.9091], ["Ca", 0.255, 0.365, 0.7388], ["O", 0.5984, 0.0854, 0.9036], ["O", 0.0124, 0.1509, 0.9135], ["Ca", 0.3079, 0.9828, 0.6322], ["O", 0.507, 0.5219, 0.6068], ["O", 0.1139, 0.2413, 0.7762], ["O", 0.833, 0.4805, 0.8583], ["O", 0.9974, 0.5134, 0.6048], ["O", 0.5622, 0.8456, 0.8298], ["Ca", 0.5173, 0.6152, 0.9465], ["Ca", 0.0322, 0.1722, 0.6334], ["O", 0.8141, 0.651, 0.9642], ["Zr", 0.5664, 0.2118, 0.6912], ["O", 0.8434, 0.172, 0.6081], ["O", 0.9761, 0.5034, 0.9645], ["O", 0.8809, 0.383, 0.9091], ["Zr", 0.5679, 0.6732, 0.754], ["O", 0.147, 0.8097, 0.6055], ["Ca", 0.9959, 0.518, 0.7034], ["O", 0.1966, 0.5928, 0.9124], ["Ca", 0.8964, 0.6979, 0.7727], ["O", 0.6692, 0.3523, 0.6064], ["Ca", 0.7156, 0.0186, 0.9381], ["O", 0.8011, 0.0714, 0.7298], ["O", 0.903, 0.6604, 0.9087], ["Ca", 0.9864, 0.112, 0.8664], ["O", 0.6277, 0.3859, 0.9077], ["Zr", 0.7553, 0.854, 0.8215], ["O", 0.1749, 0.3396, 0.6071], ["O", 0.1962, 0.8208, 0.7288], ["Ca", 0.6544, 0.0095, 0.6341], ["Ca", 0.4011, 0.5952, 0.8252], ["O", 0.6649, 0.55, 0.7567], ["O", 0.9958, 0.9883, 0.6072], ["Ca", 0.4939, 0.3485, 0.6308], ["Zr", 0.8059, 0.4845, 0.9347], ["O", 0.6678, 0.8343, 0.6085], ["O", 0.6949, 0.1853, 0.7811], ["O", 0.7379, 0.4134, 0.7132], ["O", 0.0264, 0.0226, 0.9647], ["Zr", 0.1718, 0.1362, 0.8033], ["O", 0.2145, 0.1145, 0.7295], ["O", 0.476, 0.5393, 0.7191], ["O", 0.3376, 0.1863, 0.9662], ["O", 0.1852, 0.337, 0.9667], ["Ca", 0.5099, 0.069, 0.8147], ["Ca", 0.3295, 0.7952, 0.9377], ["Zr", 0.6537, 0.5495, 0.7024], ["O", 0.2734, 0.103, 0.9108], ["O", 0.6603, 0.3413, 0.9654], ["O", 0.7177, 0.6776, 0.6701], ["Zr", 0.1456, 0.6492, 0.6359], ["Ca", 0.2381, 0.6733, 0.7605], ["O", 0.3518, 0.6529, 0.967], ["O", 0.5258, 0.3686, 0.6783], ["O", 0.6985, 0.8753, 0.7759]]}, "definitions": "The barrier for holes is the channel's valence edge less the insulator's, and that for electrons is the insulator's conduction edge less the channel's. By our own rule, the glass's valence edge passes over one filled level for every 20 anions, which in oxides usually puts it 0.2 to 0.7 eV under the highest, and with nitrogen can put it further. Its conduction edge passes over up to as many empty levels that are spread over fewer than ten atoms.", "run_times": ["r²SCAN and HSE06 on the channel's crystal (8 atoms): 8 s on 16 vCPUs (Intel Xeon).", "melt, quench and vibrations of the glass with PET-MAD, 6 runs (108 atoms): 2,008 to 2,227 s each on 4 vCPUs (AMD EPYC).", "r²SCAN relaxation of the glass in the DFT code, 6 runs (108 atoms): 171 to 905 s each on 16 vCPUs (Intel Xeon).", "levels of the glass in the DFT code, once with HSE06 and twice with dielectric-dependent PBE0, 6 runs (108 atoms): 386 to 726 s each on 16 vCPUs (Intel Xeon).", "melt and quench of the insulator on the channel with PET-MAD, 10 runs (279 atoms): 789 to 1,570 s each on 16 vCPUs (AMD EPYC, Intel Xeon).", "r²SCAN relaxation of the stack in the DFT code, 10 runs (375 atoms): 189 to 492 s each on 16 vCPUs (Intel Xeon)."]}